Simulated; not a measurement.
{"material": "Ba₀.₅Pb₀.₅TiO₃/Y₀.₅Bi₀.₅Al₀.₂₅Sc₀.₇₅O₃ on LSAT(001)", "family": "junctions of perovskite oxides", "design": {"substrate": "LSAT", "face": "001", "first": "Ba0.5Pb0.5TiO3", "second": "Y0.5Bi0.5Al0.25Sc0.75O3"}, "junction": "Ba₀.₅Pb₀.₅TiO₃/Y₀.₅Bi₀.₅Al₀.₂₅Sc₀.₇₅O₃ on LSAT(001)", "structure": "perovskite", "substrate": "LSAT", "face": "(001)", "method": {"program": "dft", "version": "0.2.0 for most permittivities and relaxations of superlattices", "settings": "PAW at 520 eV. Each layer is relaxed in r²SCAN as a strained bulk crystal. Its band edges are those of a dielectric-dependent hybrid, which is PBE0 with its share of exact exchange set once to the inverse of the layer's electronic permittivity in r²SCAN. r²SCAN adds the shifts from a finer k-mesh and from spin–orbit coupling. The potentials at the atoms of an r²SCAN superlattice line up the two layers, whose middles are held while the interfaces relax, and the barriers are the mean of its two interfaces'."}, "check_against_measurements": {"summary": "The barrier for holes was compared with five measured junctions (Schafranek et al., 2011; Treske et al., 2015; Baniecki et al., 2017; Kim et al., 2019; Hoffmann et al., 2026), which are too few for a verdict. Two of the five are photoemission values that their authors think 0.3 and 0.4 eV too small, and two more junctions were left out since laboratories disagree. Its mean error was 0.58 eV in a value, more than the measured values' mean size of 0.34 eV, and 0.43 eV in a change between two junctions, which beats predicting no change (0.73 eV) only through one of the five. Two barriers calculated as 1.1 eV were measured as 0.16 and 0.30 eV, and one calculated as −0.54 eV as 0.15 eV. HSE06, which hadn't been chosen beforehand, did better on the same five, with 0.37 eV in a value and 0.16 eV in a change. The barrier for electrons did worse than predicting no change, with a mean error of 1.2 eV on six junctions, whose values were derived from valence offsets and gaps, or from tunnelling fits that their authors call underestimates (Kim et al., 2017 and 2019; Cho et al., 2021). Alloys and the gaps are unchecked.", "properties": {"barrier for holes": {"bar": "missed, with too few cases, an error in a change of 0.43 eV, against a bar of 0.35 and 0.73 for predicting no change, and an error in a value of 0.58 eV, against a bar of 0.17", "least_change_taken_as_resolved": "0.75 eV"}}, "failed": {"barrier for electrons": "an error in a change of 0.83 eV, against a bar of 0.13 and 0.27 for predicting no change"}}, "warnings": "An alloy is one small ordered cell, the interfaces are undoped, and the atoms don't vibrate. Whether a layer could be grown, or would relax its strain, separate or take another structure, is untested. Each bulk layer keeps a centre of inversion, so a ferroelectric is calculated unpolarised. The superlattice's free planes can polarise. In five junctions with a titanate, barring their moves in the plane changed the r²SCAN line-up by up to 0.05 eV. Relaxed in the DFT code's r²SCAN, eleven alloys' lattice constants lay from 0.1% below to 0.8% above the interpolated ones, so an alloy's strains can be out by that much. Two B cations in equal amounts are in rock-salt order, whose gap may be far from a random alloy's. The layers share an AO plane at one interface and a BO₂ plane at the other, and the barriers are the mean of the two. Those planes leave no charge even where the cations' valences differ, so any electron gas is left out.", "definitions": "The barrier for electrons is the second layer's conduction edge less the first's, and that for holes is the first's valence edge less the second's. Of the four methods, the last is the result, and the only one that the check against measurements speaks of. The substrate only sets the lattice in the plane. Strain is positive under tension, against a lattice that in an alloy is interpolated linearly between calculated ones.", "barriers_from_the_first_layer_into_the_second_eV": {"r²SCAN": {"electrons": 2.371, "holes": -0.291}, "HSE06": {"electrons": 2.185, "holes": -0.213}, "dielectric-dependent hybrid": {"electrons": 2.354, "holes": -0.028}, "that hybrid with spin–orbit coupling": {"electrons": 1.686, "holes": -0.022}}, "calculated_alignment": "between straddling and staggered, as one barrier is under 0.1 eV", "layers": [{"material": "Ba₀.₅Pb₀.₅TiO₃", "is_an_ordered_model_of_an_alloy": true, "strains_along_the_cell_vectors_in_the_plane_percent": [-2.55, -2.55], "principal_strains_in_the_plane_percent": [-2.55, -2.55], "strain_along_the_growth_percent": 2.18, "mean_bonds_A": {"Ti–O": 1.963}, "mean_B_O_B_angles_degrees": {"in the plane": 179.5, "across the plane": 179.9}, "electronic_permittivity_r2scan": 6.71, "share_of_exact_exchange": 0.149, "orbitals_of_the_edges_r2scan": {"valence": {"O 2p": 0.732, "Pb 6s": 0.267}, "conduction": {"Ti 3d": 0.998}}, "gap_eV": {"r²SCAN": 1.672, "HSE06": 2.46, "dielectric-dependent hybrid": 2.413, "that hybrid with spin–orbit coupling": 2.378}, "structure_before_relaxing_A": {"symbols": ["O", "O", "O", "O", "O", "O", "O", "O", "O", "O", "O", "O", "Ti", "Ti", "Ti", "Ti", "Ba", "Pb", "Ba", "Pb"], "cell": [[5.463, 0.0, 0.0], [0.0, 5.463, 0.0], [0.0, 0.0, 8.052886]], "positions": [[1.229175, 1.502325, -0.201299], [3.960675, 1.229175, 0.201299], [1.502325, 4.233825, -0.201299], [4.233825, 3.960675, 0.201299], [0.273182, 0.0, 2.013222], [2.458318, 2.7315, 2.013222], [1.229175, 1.502325, 4.227742], [3.960675, 1.229175, 3.825144], [1.502325, 4.233825, 4.227742], [4.233825, 3.960675, 3.825144], [-0.273182, 0.0, 6.039665], [3.004682, 2.7315, 6.039665], [0.0, 0.0, 0.0], [2.7315, 2.7315, 0.0], [0.0, 0.0, 4.026443], [2.7315, 2.7315, 4.026443], [2.7315, 0.0, 2.013222], [0.0, 2.7315, 2.013222], [2.7315, 0.0, 6.039665], [0.0, 2.7315, 6.039665]]}, "structure_after_relaxing_A": {"symbols": ["O", "O", "O", "O", "O", "O", "O", "O", "O", "O", "O", "O", "Ti", "Ti", "Ti", "Ti", "Ba", "Pb", "Ba", "Pb"], "cell": [[5.463, 0.0, 0.0], [0.0, 5.463, 0.0], [0.0, 0.0, 8.101555]], "positions": [[1.357567, 1.373866, 8.100785], [4.101514, 1.370088, 0.000666], [1.361486, 4.092912, 8.100889], [4.105433, 4.089134, 0.000769], [0.000886, -0.000247, 2.025389], [2.729803, 2.731566, 2.025389], [1.357567, 1.373866, 4.051547], [4.101514, 1.370088, 4.050112], [1.361486, 4.092912, 4.051443], [4.105433, 4.089134, 4.050008], [5.462114, 0.000247, 6.076166], [2.733197, 2.731434, 6.076166], [0.0, 0.0, 0.0], [2.7315, 2.7315, 0.0], [0.0, 0.0, 4.050777], [2.7315, 2.7315, 4.050777], [2.731814, 3.4e-05, 2.025389], [0.000764, 2.731874, 2.025389], [2.731186, -3.4e-05, 6.076166], [-0.000764, 2.731126, 6.076166]]}}, {"material": "Y₀.₅Bi₀.₅Al₀.₂₅Sc₀.₇₅O₃", "is_an_ordered_model_of_an_alloy": true, "strains_along_the_cell_vectors_in_the_plane_percent": [-1.59, -1.59], "principal_strains_in_the_plane_percent": [-1.59, -1.59], "strain_along_the_growth_percent": 1.83, "mean_bonds_A": {"Al–O": 1.948, "Sc–O": 2.085}, "mean_B_O_B_angles_degrees": {"in the plane": 144.6, "across the plane": 145.1}, "electronic_permittivity_r2scan": 5.09, "share_of_exact_exchange": 0.196, "orbitals_of_the_edges_r2scan": {"valence": {"O 2p": 0.785, "Y 4d": 0.014, "Bi 6s": 0.188, "Bi 6p": 0.006}, "conduction": {"O 2s": 0.077, "O 2p": 0.123, "Al 3p": 0.011, "Sc 4s": 0.007, "Sc 3d": 0.237, "Y 5s": 0.008, "Y 4d": 0.11, "Bi 6p": 0.422}}, "gap_eV": {"r²SCAN": 3.751, "HSE06": 4.433, "dielectric-dependent hybrid": 4.74, "that hybrid with spin–orbit coupling": 4.042}, "structure_before_relaxing_A": {"symbols": ["O", "O", "O", "O", "O", "O", "O", "O", "O", "O", "O", "O", "Al", "Sc", "Sc", "Sc", "Y", "Bi", "Y", "Bi"], "cell": [[5.463, 0.0, 0.0], [0.0, 5.463, 0.0], [0.0, 0.0, 7.925628]], "positions": [[1.229175, 1.502325, -0.198148], [3.960675, 1.229175, 0.198148], [1.502325, 4.233825, -0.198148], [4.233825, 3.960675, 0.198148], [0.27314, 0.0, 1.981407], [2.45836, 2.7315, 1.981407], [1.229175, 1.502325, 4.160962], [3.960675, 1.229175, 3.764666], [1.502325, 4.233825, 4.160962], [4.233825, 3.960675, 3.764666], [-0.27314, 0.0, 5.944221], [3.00464, 2.7315, 5.944221], [0.0, 0.0, 0.0], [2.7315, 2.7315, 0.0], [0.0, 0.0, 3.962814], [2.7315, 2.7315, 3.962814], [2.7315, 0.0, 1.981407], [0.0, 2.7315, 1.981407], [2.7315, 0.0, 5.944221], [0.0, 2.7315, 5.944221]]}, "structure_after_relaxing_A": {"symbols": ["O", "O", "O", "O", "O", "O", "O", "O", "O", "O", "O", "O", "Al", "Sc", "Sc", "Sc", "Y", "Bi", "Y", "Bi"], "cell": [[5.463, 0.0, 0.0], [0.0, 5.463, 0.0], [0.011277, 0.016248, 7.993849]], "positions": [[1.07148, 1.548065, 7.566282], [3.895131, 1.042355, 0.433069], [1.579147, 4.436894, 7.56078], [4.402797, 3.931183, 0.427567], [0.629357, 0.135786, 1.893729], [2.173861, 2.984885, 1.980094], [1.092476, 1.647209, 4.533139], [3.749421, 1.028208, 3.515433], [1.724857, 4.451041, 4.478416], [4.381802, 3.83204, 3.46071], [4.844921, -0.119538, 6.10012], [3.300416, 2.494363, 6.013755], [0.0, -0.0, 0.0], [2.7315, 2.7315, 0.0], [0.005639, 0.008124, 3.996924], [2.737139, 2.739624, 3.996924], [2.830054, -0.259287, 1.960009], [-0.064392, 2.499649, 1.927352], [2.644223, 0.275535, 6.03384], [0.075669, 2.979599, 6.066497]]}}], "superlattice": {"thicknesses_A": {"Ba₀.₅Pb₀.₅TiO₃": 22.3, "Y₀.₅Bi₀.₅Al₀.₂₅Sc₀.₇₅O₃": 26.0}, "atoms_held": [1, 3, 6, 8, 11, 14, 17, 20, 23, 26, 29, 31, 34, 36, 39, 42, 45, 48, 51, 53, 56, 59, 63, 66, 70, 73, 76, 79, 82, 85, 89, 92, 95, 98, 102, 105, 108, 111, 115, 118], "structure_before_relaxing_A": {"symbols": ["O", "O", "O", "O", "O", "O", "O", "O", "O", "O", "O", "O", "O", "O", "O", "O", "O", "O", "O", "O", "O", "O", "O", "O", "O", "O", "O", "O", "O", "O", "O", "O", "O", "Ti", "Ti", "Ti", "Ti", "Ti", "Ti", "Ti", "Ti", "Ti", "Ti", "Ti", "Ba", "Ba", "Ba", "Pb", "Pb", "Pb", "Ba", "Ba", "Pb", "Pb", "Pb", "O", "O", "O", "O", "O", "O", "O", "O", "O", "O", "O", "O", "O", "O", "O", "O", "O", "O", "O", "O", "O", "O", "O", "O", "O", "O", "O", "O", "O", "O", "O", "O", "O", "O", "O", "O", "O", "O", "O", "Al", "Al", "Al", "Sc", "Sc", "Sc", "Sc", "Sc", "Sc", "Sc", "Sc", "Sc", "Sc", "Y", "Y", "Y", "Bi", "Bi", "Bi", "Y", "Y", "Y", "Y", "Bi", "Bi", "Bi"], "cell": [[5.463, 0.0, 0.0], [0.0, 5.463, 0.0], [0.03665, 0.052806, 48.259286]], "positions": [[1.394217, 1.426672, 48.258516], [1.357567, 1.373866, 8.100785], [1.357567, 1.373866, 16.20234], [4.101514, 1.370088, 8.102221], [4.101514, 1.370088, 16.203776], [1.398136, 4.145718, 48.25862], [1.361486, 4.092912, 8.100889], [1.361486, 4.092912, 16.202444], [4.105433, 4.089134, 8.102324], [4.105433, 4.089134, 16.203879], [5.463886, 5.462753, 2.025389], [5.463886, 5.462753, 10.126944], [5.463886, 5.462753, 18.228499], [2.729803, 2.731566, 2.025389], [2.729803, 2.731566, 10.126944], [2.729803, 2.731566, 18.228499], [1.357567, 1.373866, 4.051547], [1.357567, 1.373866, 12.153102], [1.357567, 1.373866, 20.254657], [4.101514, 1.370088, 4.050112], [4.101514, 1.370088, 12.151667], [4.101514, 1.370088, 20.253222], [1.361486, 4.092912, 4.051443], [1.361486, 4.092912, 12.152998], [1.361486, 4.092912, 20.254553], [4.105433, 4.089134, 4.050008], [4.105433, 4.089134, 12.151563], [4.105433, 4.089134, 20.253118], [5.462114, 5.463247, 6.076166], [5.462114, 5.463247, 14.177721], [2.733197, 2.731434, 6.076166], [2.733197, 2.731434, 14.177721], [2.733197, 2.731434, 22.279276], [0.0, 0.0, 0.0], [5.463, 5.463, 8.101555], [5.463, 5.463, 16.20311], [2.7315, 2.7315, 8.101555], [2.7315, 2.7315, 16.20311], [5.463, 5.463, 4.050777], [5.463, 5.463, 12.152332], [5.463, 5.463, 20.253887], [2.7315, 2.7315, 4.050777], [2.7315, 2.7315, 12.152332], [2.7315, 2.7315, 20.253887], [2.731814, 5.463034, 2.025389], [2.731814, 5.463034, 10.126944], [2.731814, 5.463034, 18.228499], [5.463764, 2.731874, 2.025389], [5.463764, 2.731874, 10.126944], [5.463764, 2.731874, 18.228499], [2.731186, 5.462966, 6.076166], [2.731186, 5.462966, 14.177721], [5.462236, 2.731126, 6.076166], [5.462236, 2.731126, 14.177721], [5.462236, 2.731126, 22.279276], [1.063022, 1.535879, 23.850172], [1.074299, 1.552127, 31.844021], [1.085576, 1.568375, 39.83787], [3.89795, 1.046417, 24.710808], [3.909227, 1.062665, 32.704657], [3.920504, 1.078913, 40.698506], [3.895131, 1.042355, 0.433069], [1.570689, 4.424708, 23.84467], [1.581966, 4.440956, 31.838519], [1.593243, 4.457204, 39.832368], [4.405616, 3.935245, 24.705306], [4.416893, 3.951493, 32.699155], [4.42817, 3.967741, 40.693004], [4.402797, 3.931183, 0.427567], [0.632176, 0.139848, 26.171468], [0.643453, 0.156096, 34.165317], [0.65473, 0.172344, 42.159166], [2.17668, 2.988947, 26.257833], [2.187957, 3.005195, 34.251682], [2.199234, 3.021443, 42.245531], [1.095295, 1.651271, 28.810878], [1.106572, 1.667519, 36.804727], [1.117849, 1.683767, 44.798576], [3.75224, 1.03227, 27.793172], [3.763517, 1.048518, 35.787021], [3.774794, 1.064766, 43.78087], [1.727676, 4.455103, 28.756155], [1.738953, 4.471351, 36.750004], [1.75023, 4.487599, 44.743853], [4.384621, 3.836102, 27.738449], [4.395898, 3.85235, 35.732298], [4.407175, 3.868598, 43.726147], [4.836463, 5.331276, 22.38401], [4.84774, 5.347524, 30.377859], [4.859017, 5.363772, 38.371708], [4.870294, 5.38002, 46.365557], [3.303235, 2.498425, 30.291494], [3.314512, 2.514673, 38.285343], [3.325789, 2.530921, 46.279192], [5.465819, 5.467062, 24.277739], [5.477096, 5.48331, 32.271588], [5.488373, 5.499558, 40.265437], [2.734319, 2.735562, 24.277739], [2.745596, 2.75181, 32.271588], [2.756873, 2.768058, 40.265437], [2.7315, 2.7315, 0.0], [5.471458, 5.475186, 28.274663], [5.482735, 5.491434, 36.268512], [5.494012, 5.507682, 44.262361], [2.739958, 2.743686, 28.274663], [2.751235, 2.759934, 36.268512], [2.762512, 2.776182, 44.262361], [2.832873, 5.207775, 26.237748], [2.84415, 5.224023, 34.231597], [2.855427, 5.240271, 42.225446], [5.401427, 2.503711, 26.205091], [5.412704, 2.519959, 34.19894], [5.423981, 2.536207, 42.192789], [2.635765, 0.263349, 22.31773], [2.647042, 0.279597, 30.311579], [2.658319, 0.295845, 38.305428], [2.669596, 0.312093, 46.299277], [0.078488, 2.983661, 30.344236], [0.089765, 2.999909, 38.338085], [0.101042, 3.016157, 46.331934]]}, "structure_after_relaxing_A": {"symbols": ["O", "O", "O", "O", "O", "O", "O", "O", "O", "O", "O", "O", "O", "O", "O", "O", "O", "O", "O", "O", "O", "O", "O", "O", "O", "O", "O", "O", "O", "O", "O", "O", "O", "Ti", "Ti", "Ti", "Ti", "Ti", "Ti", "Ti", "Ti", "Ti", "Ti", "Ti", "Ba", "Ba", "Ba", "Pb", "Pb", "Pb", "Ba", "Ba", "Pb", "Pb", "Pb", "O", "O", "O", "O", "O", "O", "O", "O", "O", "O", "O", "O", "O", "O", "O", "O", "O", "O", "O", "O", "O", "O", "O", "O", "O", "O", "O", "O", "O", "O", "O", "O", "O", "O", "O", "O", "O", "O", "O", "Al", "Al", "Al", "Sc", "Sc", "Sc", "Sc", "Sc", "Sc", "Sc", "Sc", "Sc", "Sc", "Y", "Y", "Y", "Bi", "Bi", "Bi", "Y", "Y", "Y", "Y", "Bi", "Bi", "Bi"], "cell": [[5.463, 0.0, 0.0], [0.0, 5.463, 0.0], [0.03665, 0.052806, 48.259286]], "positions": [[1.158922, 1.570704, 47.854968], [1.357567, 1.373866, 8.100785], [1.37692, 1.324681, 16.193008], [4.101514, 1.370088, 8.102221], [4.089458, 1.35844, 16.251429], [1.647399, 4.469207, 47.807133], [1.361486, 4.092912, 8.100889], [1.31831, 4.029174, 16.175993], [4.105433, 4.089134, 8.102324], [4.068724, 4.067153, 16.24896], [5.534487, 5.444292, 2.014598], [5.463886, 5.462753, 10.126944], [5.528855, 5.382497, 18.208086], [2.642922, 2.732273, 2.108925], [2.729803, 2.731566, 10.126944], [2.580291, 2.754884, 18.308687], [1.382243, 1.319116, 4.117372], [1.357567, 1.373866, 12.153102], [1.300307, 1.404973, 20.521315], [4.106655, 1.347387, 4.055495], [4.101514, 1.370088, 12.151667], [3.970084, 1.188344, 20.202288], [1.33842, 4.055769, 4.119027], [1.361486, 4.092912, 12.152998], [1.612389, 4.287149, 20.635814], [4.106541, 4.068364, 4.032024], [4.105433, 4.089134, 12.151563], [4.293869, 3.923476, 20.137939], [5.440659, 5.430876, 6.08787], [5.462114, 5.463247, 14.177721], [2.768659, 2.733332, 6.105695], [2.733197, 2.731434, 14.177721], [3.040697, 2.554628, 22.200431], [-0.095363, 0.041738, -0.047224], [5.463, 5.463, 8.101555], [5.464755, 5.506034, 16.266692], [2.7315, 2.7315, 8.101555], [2.713981, 2.759362, 16.180921], [5.447356, 5.500704, 4.076572], [5.463, 5.463, 12.152332], [5.390792, 5.537554, 20.438533], [2.684927, 2.747508, 4.065154], [2.7315, 2.7315, 12.152332], [2.775707, 2.82633, 20.29766], [2.70726, 5.456695, 2.074953], [2.731814, 5.463034, 10.126944], [2.718916, 5.488649, 18.254129], [5.404956, 2.797933, 2.154284], [5.463764, 2.731874, 10.126944], [5.462898, 2.832941, 18.180354], [2.721914, 5.467354, 6.096518], [2.731186, 5.462966, 14.177721], [5.421362, 2.774276, 6.121293], [5.462236, 2.731126, 14.177721], [5.548085, 2.877256, 22.339727], [1.222909, 1.459481, 23.91513], [1.074299, 1.552127, 31.844021], [1.092092, 1.565193, 39.819392], [4.00412, 1.070404, 24.605127], [3.909227, 1.062665, 32.704657], [3.925661, 1.084047, 40.682602], [3.846447, 1.026781, 0.057873], [1.657481, 4.442986, 23.840904], [1.581966, 4.440956, 31.838519], [1.588946, 4.450935, 39.811691], [4.464919, 3.970898, 24.663007], [4.416893, 3.951493, 32.699155], [4.425709, 3.973955, 40.678208], [4.507756, 3.796847, 0.149383], [0.672009, 0.121816, 26.186853], [0.643453, 0.156096, 34.165317], [0.668121, 0.165248, 42.115198], [2.21961, 3.016941, 26.232238], [2.187957, 3.005195, 34.251682], [2.202282, 3.028567, 42.218105], [1.123263, 1.654566, 28.797373], [1.106572, 1.667519, 36.804727], [1.157565, 1.667538, 44.777513], [3.785465, 1.053529, 27.731451], [3.763517, 1.048518, 35.787021], [3.809003, 1.086212, 43.743972], [1.729606, 4.443172, 28.783187], [1.738953, 4.471351, 36.750004], [1.787203, 4.51379, 44.675206], [4.407353, 3.849618, 27.706382], [4.395898, 3.85235, 35.732298], [4.425654, 3.877019, 43.687393], [5.009265, 5.438273, 22.300239], [4.850333, 5.348044, 30.367894], [4.859017, 5.363772, 38.371708], [4.920981, 5.354778, 46.247175], [3.315691, 2.498227, 30.283493], [3.314512, 2.514673, 38.285343], [3.318938, 2.586947, 46.221539], [5.591428, 5.466804, 24.324448], [5.477096, 5.48331, 32.271588], [5.491925, 5.503356, 40.244452], [2.764685, 2.747222, 24.248884], [2.745596, 2.75181, 32.271588], [2.753917, 2.769274, 40.251245], [2.753367, 2.787254, -0.012753], [5.493949, 5.485984, 28.263217], [5.482735, 5.491434, 36.268512], [5.542299, 5.518482, 44.166984], [2.765326, 2.757243, 28.259114], [2.751235, 2.759934, 36.268512], [2.759441, 2.789665, 44.221801], [2.888373, 5.238834, 26.157591], [2.84415, 5.224023, 34.231597], [2.870944, 5.244659, 42.211403], [5.442326, 2.535822, 26.183611], [5.412704, 2.519959, 34.19894], [5.417478, 2.552865, 42.163884], [2.681327, 0.275993, 22.29229], [2.650139, 0.283626, 30.318555], [2.658319, 0.295845, 38.305428], [2.679153, 0.358892, 46.244206], [0.096817, 2.993562, 30.33374], [0.089765, 2.999909, 38.338085], [0.062174, 3.043797, 46.317421]]}}, "run_times": ["r²SCAN relaxation of a strained layer in the DFT code, 4 runs (20 atoms): 22 to 100 s each on 16 vCPUs (AMD EPYC, Intel Xeon).", "r²SCAN bands and permittivity of a strained layer in the DFT code, 2 runs (20 atoms): 96 to 122 s each on 16 vCPUs (AMD EPYC, Intel Xeon).", "r²SCAN, HSE06, dielectric-dependent hybrid and spin–orbit levels of a strained layer in the DFT code, 2 runs (20 atoms): 142 to 200 s each on 16 vCPUs (AMD EPYC).", "r²SCAN relaxation of the superlattice (120 atoms): 281 s on 16 vCPUs (AMD EPYC)."]}